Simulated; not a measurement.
{"formula": "NaLi2NpBr8", "space_group": "P-1", "property": "electric field gradients and quadrupole couplings", "method": {"name": "r²SCAN+U (U = 1 eV on Np)", "program": "dft", "known_error": "In our tests on 74 crystals, none a known magnet or with a U, 83 quadrupole couplings lay typically 10% from the measured ones, but small ones can be far off, and in four salts with nearly degenerate d orbitals Fe's Mössbauer splittings were mostly 1.6 to 3 times too large."}, "notes": ["The gradients are for atoms at rest. Vzz is the tensor's principal value of largest size. A coupling is the size of eQVzz/h, for the isotope's tabulated quadrupole moment Q (Stone, IAEA, INDC(NDS)-0833, 2021). A site's number counts its element's sites in the structure's order.", "Spin–orbit coupling is left out, which can move the gradients at and beside Np. In our tests it moved some heavy elements' by next to nothing, and Bi's in Bi₂Se₃ by over half.", "The gradients are those of the magnetic state, whose order, uneven filling of the orbitals or slight distortion can give a site a gradient or an asymmetry that the structure's symmetry forbids. Where it makes a site's atoms differ, the largest is given. An NQR line leaves out the hyperfine field of that order, which would split it.", "The remaining notes are on the crystal's structure and ground state.", "The ground state's moments on neptunium are the spins alone, without the orbital moments that spin–orbit coupling brings. The real moments on neptunium, and their order, may be quite different, or they may vanish.", "r²SCAN+U can choose the wrong magnetic order, or give one to a crystal that really has none."], "caution": "Some of these results are doubtful; see the notes after them.", "structure": {"cell": {"a": 6.687, "b": 6.99, "c": 8.594, "alpha": 74.37, "beta": 92.62, "gamma": 79.01}, "sites": [["Na", "1a", 0, 0, 0], ["Li", "2i", 0.4516, 0.3615, 0.1607], ["Np", "1b", 0, 0, 0.5], ["Br", "2i", 0.0999, 0.2524, 0.2189], ["Br", "2i", 0.1473, 0.2148, 0.6751], ["Br", "2i", 0.3677, 0.7458, 0.5414], ["Br", "2i", 0.4016, 0.7364, 0.072]], "relaxed_in": "r²SCAN+U (U = 1 eV on Np)", "starting_structure": "a calculated one from the Alexandria database"}, "values": {"sites": {"Na": {"Vzz_1e21_V_per_m2": -0.94, "asymmetry": 0.45, "isotope": "23Na", "quadrupole_coupling_size_MHz": 2.37, "highest_NQR_line_MHz": 1.23}, "Li": {"Vzz_1e21_V_per_m2": 0.101, "asymmetry": 0.79, "isotope": "7Li", "quadrupole_coupling_size_MHz": 0.098, "highest_NQR_line_MHz": 0.054}, "Np": {"Vzz_1e21_V_per_m2": null}, "Br1": {"Vzz_1e21_V_per_m2": 12.3, "asymmetry": 0.4, "Vzz_axis": "towards a neighbouring Np", "isotope": "79Br", "quadrupole_coupling_size_MHz": 92.1, "highest_NQR_line_MHz": 47.3}, "Br2": {"Vzz_1e21_V_per_m2": 18.3, "asymmetry": 0.22, "Vzz_axis": "at 12° to its shortest bond (to Np)", "isotope": "79Br", "quadrupole_coupling_size_MHz": 137, "highest_NQR_line_MHz": 68.9}, "Br3": {"Vzz_1e21_V_per_m2": 15.3, "asymmetry": 0.24, "Vzz_axis": "towards a neighbouring Np", "isotope": "79Br", "quadrupole_coupling_size_MHz": 114, "highest_NQR_line_MHz": 57.8}, "Br4": {"Vzz_1e21_V_per_m2": -3.21, "asymmetry": 0.88, "Vzz_axis": "at 58° to its shortest bond (to Li)", "isotope": "79Br", "quadrupole_coupling_size_MHz": 23.9, "highest_NQR_line_MHz": 13.4}}}, "ground_state": {"method": "r²SCAN+U", "program": "dft", "energy_above_hull_meV_per_atom": 105, "magnetic_order": "antiferromagnetic"}, "notes_on_the_results": {"notes": ["In 10²¹ V/m², Vzz comes out as −6.49 (asymmetry 0.86) at Np. That isn't given as a value, since the f shell may be partly filled, and this calculation can't be relied on for which of its orbitals are filled.", "By Löwdin's projections, Br1's p orbital along the axis of Vzz holds 1.70 electrons, and the two across it 1.85 each on average; Br2's p orbital along the axis of Vzz holds 1.59 electrons, and the two across it 1.80 each on average; Br3's p orbital along the axis of Vzz holds 1.64 electrons, and the two across it 1.81 each on average. These counts move charge from anions to cations, so they compare only between sites with like neighbours, and to about 0.03 electron. In our tests such counts followed large changes of a gradient, but not always those of about 10%.", "Where the asymmetry is near 1, Vzz's sign and axis say little.", "The remaining notes are on the crystal's structure and ground state.", "The electrons with a U may settle in several states, and this is the lowest that a search found in this cell."]}, "run_times": {"this_property": ["r²SCAN+U single point with electric field gradients (24 atoms, 60 k-points, spin-polarised): 3.3 min on 16 vCPUs (Intel Xeon).", "r²SCAN+U single point (24 atoms, 60 k-points, spin-polarised): 99 s on 16 vCPUs (Intel Xeon).", "Together these used 79 vCPU-minutes."]}}